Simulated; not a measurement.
{"formula": "KFeNpN3", "space_group": "P-1", "property": "magnetic ordering temperature, exchange couplings and magnons", "method": {"name": "r²SCAN linear response, with a classical Monte Carlo", "program": "The DFT code and UppASD 6.0.2", "known_error": "On insulators it came within a fifth of the measured ordering temperature for 10 of 16 in our first test, but within a quarter for only 3 of 11 in a second, where it gave 0.5 to 5 times the measured one."}, "notes": ["The spins are turned slightly, with all the electrons free to relax, and the energy is mapped on E = −Σ J e·e over pairs of unit vectors, so a positive J favours parallel spins.", "The response is on a k-mesh of 80 points, with 252 empty bands and a smearing of 0.05 eV.", "The Curie–Weiss temperature is much rougher than an ordering temperature, and can have the wrong sign where couplings compete.", "For Cr, Mn, Fe and Ni, r²SCAN's couplings are about 1.1 to 1.7 times too strong (judging by Alaei et al., arXiv:2504.15764). Classical spins order too low, which partly hides that in the temperature.", "An element's sites are numbered as they come in the structure.", "The remaining notes are on the crystal's structure and ground state.", "A partly filled 5f shell has several states in r²SCAN, and a calculation can end in one that is up to 0.1 eV per atom above the lowest, with another gap and another ranking of the magnetic orders. An order of the 5f electrons can distort a crystal far more here than it really does: in our tests it strained a cubic one by 3.5%.", "The ground state's moments on neptunium are the spins alone, without the orbital moments that spin–orbit coupling brings. The real moments on neptunium, and their order, may be quite different, or they may vanish.", "r²SCAN puts the filled 5f levels of neptunium too high and the empty ones too low, so the real gap may be much wider than r²SCAN's.", "The ground state's two gaps alone don't show whether spin–orbit coupling has inverted the bands.", "r²SCAN can choose the wrong magnetic order, or give one to a crystal that really has none."], "caution": "Some of these results are doubtful; see the notes after them.", "structure": {"cell": {"a": 3.476, "b": 7.775, "c": 8.01, "alpha": 75.96, "beta": 89.6, "gamma": 86.82}, "sites": [["K", "2i", 0.2309, 0.1954, 0.2842], ["Fe", "2i", 0.2402, 0.0771, 0.901], ["Np", "2i", 0.2653, 0.6559, 0.3396], ["N", "2i", 0.1915, 0.165, 0.6604], ["N", "2i", 0.2731, 0.8447, 0.0466], ["N", "2i", 0.2915, 0.5253, 0.6384]], "relaxed_in": "r²SCAN", "starting_structure": "a calculated one from the Alexandria database"}, "values": {"neel_temperature_K": null}, "ground_state": {"method": "r²SCAN", "program": "dft", "energy_above_hull_meV_per_atom": 38, "magnetic_order": "antiferromagnetic"}, "notes_on_the_results": {"notes": ["Because of the f moments of Np, none of the figures below is given as a value.", "In this calculation it is an insulator, with a gap of 0.23 eV. That is judged on a k-mesh, between whose points so narrow a gap may close. Its spins are Fe 2.84 and Np 1.94 μB, with what they induce around them. The moment on N3 (0.12 μB) counts as induced, and not as a spin. Spin–orbit coupling is left out, and the functional describes the f moments of Np badly, so what follows may be far from the truth.", "The chief couplings in meV, each with the first atom's number of such neighbours and how their spins lie: Fe–Fe +10.3 (1 at 2.45 Å, parallel), −161.1 (1 at 2.47 Å, opposed), −25.9 (2 at 3.48 Å, opposed), −21.6 (1 at 5.48 Å, opposed); Fe–Np +32.5 (1 at 2.97 Å, parallel), −37.8 (1 at 3.06 Å, opposed), +29.9 (1 at 4.18 Å, parallel), +0.02 (2 at 7.07 Å, parallel); Np–Np +3.8 (1 at 3.43 Å, parallel).", "All of one atom's couplings add up to: Fe +356, Np +99.6 meV. In such a sum each counts as positive where it favours this order. The model fades them out between 7 and 14 Å, and each sum is of the faded ones, though the chief couplings are given whole. In the model, parallel spins lie 156 meV per spin above this order, with the structure held.", "In the model this order is stable against every small turn, so no spiral, canting or other order lies lower.", "In a classical Monte Carlo (UppASD) it orders at 242 K, against 1120 K in mean field. In one direction its order has next to no stiffness, since its layers or chains are hardly coupled or since couplings cancel, and a lone layer or chain of such spins never quite orders. So the Monte Carlo's figure is only an estimate: the temperature at which the order spreads across the finite sample that was simulated, or across one of its layers. Whether and where the real crystal orders would depend on its anisotropy and on quantum fluctuations, which are left out. The Curie–Weiss temperature is −486 K for these classical spins.", "Magnons, by UppASD's linear spin-wave theory without anisotropy: their band is 255 meV wide, and long waves travel at 42 km/s in the fastest direction and 0.94 in the slowest. The highest magnons lie above this calculation's gap of about 0.23 eV, though the theory assumes that they lie far below the electrons' own excitations. So their bandwidth may be far too high.", "With the same couplings, quantum spins that all had one S would have mean-field and Curie–Weiss temperatures (S + 1)/S times as large as these classical ones. But the model's moments differ in size, and if the real spins do too, no such factor holds.", "The remaining notes are on the crystal's structure and ground state.", "The crystal's relaxation began in space group P2_1/m with 12 atoms in the primitive cell, and didn't keep that symmetry."]}, "run_times": {"this_property": ["r²SCAN single point (24 atoms, 36 k-points, spin-polarised, light settings): 23 s on 16 vCPUs (AMD EPYC).", "r²SCAN single point with exchange couplings (24 atoms, 80 k-points, spin-polarised): 47 min on 32 vCPUs (Intel Xeon).", "UppASD, classical Heisenberg Monte Carlo temperature scan with the model's ground state and spin waves (8 spins and 886 couplings per cell, supercells of some thousands of spins): 61 s on 16 vCPUs (AMD EPYC).", "Together these used 25 vCPU-hours."]}}